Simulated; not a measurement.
{"formula": "C14H18Cl2N2O2Ti", "space_group": "Cc", "property": "orbital make-up of the electronic states", "method": {"name": "r²SCAN+rVV10, with Löwdin's projections of the states", "program": "our DFT code", "known_error": "In our tests on 61 crystals, our DFT code and VASP agreed within 0.05 eV on a centre and 1 point on a share nine times in ten, but another choice of orbitals often changes a share by 10 to 60% of itself, and typically moves a centre by 0.1 eV, or by 0.3 for an early metal's d and 0.7 for a metal's p."}, "notes": ["Our DFT code projects the states on free atoms' orbitals, made orthogonal by Löwdin's method, and our own script averages over energy, so counts and shares are approximate.", "A shell's centre is the mean energy of the middle 80% of its filled states, over all its element's atoms, and its marks are the means around their 10% and 90% points. Its count includes its share of the bonds, so a formally empty shell has one too.", "Energies are from the valence-band top, and states are counted down to −12 eV. A shell may have gaps between its marks, so its centre is a mean and needn't be a level. Weight in a distant band can pull a mark far out, and the centre too.", "The shares of the highest filled and the lowest empty state are means over any states that are degenerate with them. Those within 0.3 eV can differ, since a flatter band nearby can outweigh that state.", "The rest of the states lies in shells that aren't named, such as most elements' outer s, or in no orbital, as between the atoms. Most metals' empty p shells aren't projected on, so their neighbours' counts and shares take in part of that weight.", "The remaining notes are on the crystal's structure and ground state.", "In a crystal of molecules, the gap in r²SCAN+rVV10 was typically 35 to 45% narrower than by G₀W₀ in our tests."], "caution": "Some of these results are doubtful; see the notes after them.", "values": {"filled_shells": {"N 2p": {"electrons_per_atom": 3.6, "centre_eV": -4.0, "lower_mark_eV": -9.4, "upper_mark_eV": -1.2}, "H 1s": {"electrons_per_atom": 0.7, "centre_eV": -5.08, "lower_mark_eV": -10.3, "upper_mark_eV": -2.0}, "Ti 3d": {"electrons_per_atom": 2.1, "centre_eV": -2.34, "lower_mark_eV": -6.0, "upper_mark_eV": -1.0}, "C 2p": {"electrons_per_atom": 2.9, "centre_eV": -4.36, "lower_mark_eV": -9.0, "upper_mark_eV": -0.9}, "O 2p": {"electrons_per_atom": 4.7, "centre_eV": -2.78, "lower_mark_eV": -6.7, "upper_mark_eV": -0.3}, "Cl 3p": {"electrons_per_atom": 5.5, "centre_eV": -1.11, "lower_mark_eV": -2.2, "upper_mark_eV": -0.3}}, "shares_within_0.3_eV_of_the_valence_band_top_percent": {"C 2p": 32, "O 2p": 28, "Cl 3p": 25, "H 1s": 9, "N 2p": 3, "Ti 3d": 2, "the rest": 2}, "shares_within_0.3_eV_of_the_conduction_band_bottom_percent": {"Ti 3d": 59, "C 2p": 19, "O 2p": 9, "N 2p": 5, "Cl 3p": 5, "H 1s": 1, "the rest": 3}, "shares_of_the_highest_filled_state_percent": {"C 2p": 39, "O 2p": 25, "Cl 3p": 21, "H 1s": 10, "N 2p": 2, "Ti 3d": 1, "the rest": 1}, "shares_of_the_lowest_empty_state_percent": {"Ti 3d": 60, "C 2p": 20, "O 2p": 7, "N 2p": 5, "Cl 3p": 3, "H 1s": 1, "the rest": 3}}, "structure": {"cell": {"a": 6.527, "b": 15.542, "c": 15.896, "beta": 93.69}, "sites": [["N", "4a", 0.008, 0.0411, 0.003], ["N", "4a", 0.0493, 0.0993, 0.1735], ["H", "4a", 0.0634, 0.1054, 0.8042], ["H", "4a", 0.0335, 0.3865, 0.4519], ["H", "4a", 0.0771, 0.4005, 0.9107], ["H", "4a", 0.0303, 0.1434, 0.4487], ["H", "4a", 0.0808, 0.2864, 0.9196], ["H", "4a", 0.0898, 0.3151, 0.1708], ["H", "4a", 0.1834, 0.3518, 0.0042], ["H", "4a", 0.14, 0.3469, 0.7787], ["H", "4a", 0.178, 0.2133, 0.3885], ["H", "4a", 0.195, 0.3548, 0.3154], ["H", "4a", 0.2554, 0.0421, 0.9286], ["H", "4a", 0.1984, 0.1009, 0.3753], ["H", "4a", 0.2404, 0.4577, 0.5662], ["H", "4a", 0.2747, 0.216, 0.0489], ["H", "4a", 0.2757, 0.1982, 0.7494], ["H", "4a", 0.3262, 0.473, 0.7268], ["H", "4a", 0.3342, 0.2061, 0.5321], ["H", "4a", 0.4358, 0.2126, 0.1415], ["Ti", "4a", 0.2257, 0.0041, 0.6098], ["C", "4a", 0.0285, 0.2524, 0.1853], ["C", "4a", 0.0619, 0.3465, 0.954], ["C", "4a", 0.095, 0.0589, 0.9309], ["C", "4a", 0.1226, 0.1781, 0.1581], ["C", "4a", 0.1784, 0.1517, 0.4216], ["C", "4a", 0.1923, 0.4016, 0.4429], ["C", "4a", 0.2829, 0.3834, 0.3683], ["C", "4a", 0.2779, 0.3373, 0.7456], ["C", "4a", 0.3086, 0.4405, 0.5083], ["C", "4a", 0.3085, 0.1789, 0.1071], ["C", "4a", 0.3522, 0.1508, 0.4901], ["C", "4a", 0.353, 0.2556, 0.7294], ["C", "4a", 0.3807, 0.4081, 0.717], ["C", "4a", 0.4879, 0.4044, 0.362], ["O", "4a", 0.3423, 0.0759, 0.5405], ["O", "4a", 0.3656, 0.0952, 0.0877], ["Cl", "4a", 0.4018, 0.0284, 0.7414], ["Cl", "4a", 0.4566, 0.3992, 0.1393]], "relaxed_in": "r²SCAN+rVV10", "starting_structure": "a measured one from the Crystallography Open Database"}, "ground_state": {"method": "r²SCAN+rVV10", "program": "our DFT code", "energy_above_hull_meV_per_atom": 195, "magnetic_order": "none"}, "notes_on_the_results": {"notes": ["What a shell has below the lowest energy that is counted, as in the 2s bands of N, O and F, is left out, so its count can be short. That limit may run through a band here, so the marks and centres of H 1s may depend on it.", "The remaining notes are on the crystal's structure and ground state.", "The crystal's relaxation moved far from the starting structure."]}, "run_times": {"this_property": ["Our DFT code, r²SCAN+rVV10 single point with density of states (78 atoms, 48 k-points, 324-point k-mesh for the density of states): 9.4 min on 16 vCPUs (Intel Xeon)."]}}